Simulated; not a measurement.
{"formula": "Cu17In2", "space_group": "R-3m", "property": "pair of antisites", "of": {"defect": "Cu and In on each other's sites", "charge": 0}, "method": {"name": "r²SCAN supercell, relaxed in a fixed cell", "program": "dft", "known_error": "It wasn't checked against measurement; in our tests larger cells changed it by up to 0.52 eV, and may change it by more where the two atoms aren't neighbours or leave their sites."}, "notes": ["Two nearby atoms of unlike elements, from among Cu and In, were exchanged in a supercell of 76 atoms that repeats every 10.4 Å, and all atoms were relaxed in the fixed cell.", "An element's sites are numbered in the order in which the structure lists them."], "values": {"energy_to_exchange_two_nearby_atoms_eV": 0.97}, "structure": {"cell": {"a": 8.29, "c": 12.389}, "sites": [["Cu", "6c", 0, 0, 0.0977], ["Cu", "9d", 0.5, 0, 0.5], ["Cu", "18f", 0.3035, 0, 0], ["Cu", "18h", 0.1659, 0.8341, 0.488], ["In", "6c", 0, 0, 0.3415]], "relaxed_in": "r²SCAN", "starting_structure": "a calculated one from the Alexandria database"}, "ground_state": {"method": "r²SCAN", "program": "dft", "energy_above_hull_meV_per_atom": 82, "magnetic_order": "none"}, "notes_on_the_results": {"notes": ["The cheapest pair is Cu4–In (2.99 Å), whose exchange takes 0.97 eV.", "The mean distance to the atoms that were nearest to each site goes from 2.48 to 2.86 Å with In on Cu4's site (9 Cu, which end at 2.55 to 3.66 Å) and from 3.05 to 3.04 Å with Cu on In's site (18 Cu and 1 In, which end at 2.51 to 4.03 Å). Those atoms are each site's nearest before the swap, and needn't be so afterwards. The distances that shorten by 0.4 Å or more, to under 3.6 Å, are 1 Cu–Cu from 3.02 to 2.51 Å, 2 Cu–Cu from 3.18 to 2.65 Å, 1 Cu–In from 3.83 to 3.13 Å, 2 Cu–In from 4.12 to 3.36 Å and 2 Cu–In from 4.09 to 3.56 Å. In all, 1 In and 1 Cu move by 0.6 to 0.9 Å.", "A learned potential (PET-OMat) gave DFT its first guesses, and found no other low minimum by pushing the atoms around this pair, leaving aside any in which it goes back. Also relaxed: Cu1–In (3.02 Å), 0.02 eV higher; Cu3–In (2.90 Å), 0.05 eV higher; Cu4–In (3.14 Å), 0.24 eV higher; Cu4–In (3.18 Å), 0.25 eV higher; Cu2–In (3.23 Å), 0.35 eV higher. Part of that comparison is only on the relaxation's coarser k-points."]}, "run_times": {"this_property": ["The learned potential PET-OMat, relaxations of a supercell with an antisite pair (76 atoms, 6 defect positions): 2.6 min on 16 vCPUs (AMD EPYC).", "r²SCAN relaxation in a fixed cell, 7 runs (76 atoms, 3×3×3 k-mesh): from 1.9 min to 5.4 min (both of those: 4 steps) on 16 vCPUs, summing to 27 min.", "r²SCAN single point, 16 runs: from 15 s (19 atoms, 720 k-points) to 13 min (76 atoms, 180 k-points) on 16 vCPUs, summing to 75 min.", "r²SCAN single point (19 atoms, 108 k-points): 33 s on 4 vCPUs (Intel Xeon).", "Together these used 28 vCPU-hours.", "Its runs, timed or not, include those on the perfect crystal."]}}